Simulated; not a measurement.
{"formula": "Ta2CoNi6", "space_group": "C2/m", "property": "Bader charges", "method": {"name": "r²SCAN, with Bader's analysis of the density", "program": "our DFT code", "known_error": "In our tests on over 100 crystals, our DFT code's and VASP's mean charges of an element differed by 0.01 e in the median, and by about 0.3 e at most, in perchlorates, where our DFT code's match a calculation with all the electrons."}, "notes": ["Sites are numbered by element in the order of the structure's list, and are given only where an element's atoms differ by 0.05 e or more.", "A Bader charge is not an oxidation state: in a salt it's usually smaller, and in an alloy it also counts how the atoms share the space.", "Our own script averages the atoms' charges, and gives any maximum of the density on a bond between two like atoms of a non-metal or metalloid to those atoms.", "Electrons between the atoms, as in an electride, count as an atom's unless the density has a maximum there.", "The values leave out spin–orbit coupling.", "The remaining notes are on the crystal's structure and ground state.", "r²SCAN puts the magnetic metals Cr, Fe and Co too low in energy beside many of their compounds, so one that has been made can seem unstable, most of all where that element is among its competing phases.", "r²SCAN can give a metal moments that are too large, or that the real one lacks, and can choose the wrong order."], "values": {"mean_charges_e": {"Ta": 1.26, "Co": -0.4, "Ni": -0.35}, "charges_of_unlike_sites_e": {"Ni1": -0.43, "Ni2": -0.37, "Ni3": -0.26}, "mean_basin_volumes_Å3": {"Ta": 12.6, "Co": 11.6, "Ni": 11.8}}, "structure": {"cell": {"a": 10.952, "b": 3.547, "c": 5.843, "beta": 109.1}, "sites": [["Ta", "4i", 0.439, 0, 0.6833], ["Co", "2a", 0, 0, 0], ["Ni", "4i", 0.1097, 0, 0.671], ["Ni", "4i", 0.2258, 0, 0.3283], ["Ni", "4i", 0.3289, 0, 0.9981]], "relaxed_in": "r²SCAN", "starting_structure": "a calculated one from the Alexandria database"}, "ground_state": {"method": "r²SCAN", "program": "our DFT code", "energy_above_hull_meV_per_atom": 132, "magnetic_order": "antiferromagnetic"}, "run_times": {"this_property": ["Our DFT code, r²SCAN single point with Bader charges (18 atoms, 450 k-points, spin-polarised): 5.2 min on 16 vCPUs (Intel Xeon)."]}}